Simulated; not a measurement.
{"property": "capture of carriers at a defect's level", "host": "SiGe, ordered as zinc blende (the real alloy is random)", "formula": "SiGe", "space_group": "F-43m", "defect": "an interstitial Ge", "symbol": "Ge_i", "level": "(+1/0)", "series": ["Capture at the levels of Ge_i in SiGe, ordered as zinc blende (the real alloy is random)", "Capture at the (+1/0) level of Ge_i in SiGe, ordered as zinc blende (the real alloy is random), alone and with a neighbouring defect", "Capture at the (+1/0) level of interstitials in SiGe, ordered as zinc blende (the real alloy is random)", "Capture at the (+1/0) level of interstitial Ge, in several hosts"], "method": "Every value is calculated by DFT, and not measured, in our plane-wave PAW DFT code. Each is under its method's name: the screened hybrid HSE06; DD-r²SCAN, which is r²SCAN with a share of 1/ε∞ = 0.081 of unscreened exact exchange; the middle-range hybrid HISS; or plain r²SCAN, whose gap is too narrow. The cell has 216 sites, on r²SCAN's lattice, with a shifted 2×2×2 k-mesh and smooth cutoffs centred on 360 eV (HSE06 and HISS) and 390 eV (DD-r²SCAN and r²SCAN). The defect's runs and the band edges take large frozen cores for Ge. Each charge's start came from a search of many sites, shapes and spins in r²SCAN and HSE06. HSE06 relaxed those starts. To find two states that a downhill path joins, one charge's structure is then given the other charge and relaxed. Each method relaxed both states at those spins, and followed each along the line through the minima, with closed shells kept unpolarised. Lower electronic states were searched for at both minima's structures, and not at the other points. The points take a looser SCF tolerance than the default, which moved a test's energy by under 0.2 meV. Where the carrier leaves its orbital on the defect, the difference of the two curves is extended as a straight line. Levels have Kumagai and Oba's correction (Phys. Rev. B 89, 195205), and count from that method's own band edges. Cross-sections follow Alkauskas, Yan and Van de Walle (Phys. Rev. B 90, 075202), on each method's anharmonic curves. All take HSE06's electron–phonon coupling with the bands within 26 meV of the edge, uncorrected for the cell's charge, and a point charge's Sommerfeld factor at HSE06's harmonic mean mass. That analysis is by our own code. There is no spin–orbit coupling, dispersion term, vibrational entropy or narrowing of the gap by vibrations.", "lab_check": {"result": "This kind missed most of the marks that were set before it was compared with measurements. Only its levels passed. The figures are HSE06's, mostly for Si, Ge and GaN, and no gate oxide or silicon nitride was checked.", "levels": "Passed in HSE06 and DD-r²SCAN, and missed in the other two. 55 of 57 were found, and missed by 0.13 eV on average (10% of the gap), and by up to 0.67. DD-r²SCAN's missed by 0.13, HISS's by 0.18 and r²SCAN's by 0.28. Differences within a host missed by 0.14 eV, which is 90% of their mean size, though those over 0.2 eV had the right sign in 93% of pairs. The only three in oxides (Ga₂O₃ and ZnO) were all about 0.4 eV too shallow (34 to 71% of their depth). HSE06's gaps of GaN and AlN are 8% too narrow, and the other hybrids' 5 to 16% too wide. Oxides' gaps may be further off.", "relaxation_energies": "Missed. 20 were too large by 0.17 eV on average (53% of the measured mean), as an offset and not a factor, and the other hybrids' were larger still. In GaN about 0.07 eV of that comes from how the measured ones are defined. Changes within a host were good to 28%, and those over 0.1 eV had the right sign in 96% of pairs. Ten phonon energies were 37% too low, largely as they leave out the ions beyond the cell.", "light": "Missed. All 16 energies were too low, by 0.45 eV on average (17%; DD-r²SCAN's missed by 12% and HISS's by 11%) and by up to 1.3 in ZnO, though changes over 0.2 eV within a host all had the right sign. Ten widths in GaN were within 11% on average, but their order was unreliable.", "cross_sections": "Missed badly. 30 of 44 got a value. The 16 that release under three times their relaxation energy were off by a median factor of 10, and by up to 10⁵. The other 14 were off by a median factor of about 6,000, and by up to 10¹⁰ or more, nearly all too low, as were all 7 at attractive centres.", "barriers": "Missed. The cross-sections' own had a value for only 11, which missed by 0.02 eV on average, or as much as their size. Of the 16 classical barriers on the curves, 8 were under 0.1 eV, and the rest were 0.12 to 2.3 eV. So a high barrier or a small cross-section here doesn't show that the real capture is slow."}, "known_error": "A random sample, of 69 levels of 25 defects, was repeated in HSE06 in a cell about twice as large, at one k-point. In gaps over 2 eV the levels moved by 0.3% of the gap on average, the relaxation energies by 1.5% of their mean and the barriers by 5% of theirs. In narrower gaps those were 1.3%, 7% and 27%, the last mostly in a few cases. Cross-sections typically moved under twofold, but at worst by over 10⁵ (in Ge). By the later, fuller set of those repeats, about one in nine distances between the minima, and one in seven Huang–Rhys factors, moved by 10% or more. Searching 26 crossings in all coordinates changed their barriers by about 20% of their mean, and lowered 5 by over 0.1 eV. In a small cell, VASP's HSE06 repeated 172 sums of the two relaxation energies to 0.3% of their mean in the wider gaps, and to 0.5% in the narrower. In one more it ended in another electronic state, and was 55% higher. A barrier that rests on an extended curve is rough. Searching 47 defects again, with three times the random moves, found a state that was over 0.1 eV lower at 5 of their 154 stable charges (3%), all in oxides.", "definitions": "Q is the mass-weighted distance along the straight line from the higher charge's minimum (x = 0) to the lower's (x = 1). A charge's relaxation energy is its energy at the other's structure above its own minimum. Its phonon energy is from the cell's curvature along Q about that minimum, and its Huang–Rhys factor counts the phonons in its relaxation. A barrier on the curves is the least classical energy at which the two states meet, with the carrier at its band's edge. Tunnelling or a crossing off the line can make a real activation energy far lower, and a repulsive centre's field adds to it. Marcus's is (released − λ)²/4λ, for the mean relaxation energy λ, where the two are within twofold. A capture is inverted if it releases more than the final charge's relaxation energy. Light's energies are vertical ones, between the level and that band's edge. They're given where they lie in the gap and both charges keep the carrier on the defect, and don't show that it glows. A width is at half height, for a Gaussian. It takes one vibration along the line for all those in the cell, and so is narrower than they would give wherever soft and stiff ones both take part. A cross-section is for direct capture by many phonons alone, into one final structure, and is the coefficient over √(3kT/m), with the density-of-states mass. It leaves out capture through excited or hydrogen-like states, other vibrations, Auger capture and light, so a real one can be far larger. The carrier is taken to be in its band, though many oxides trap holes by themselves. A host's atom between the sites, with an empty site beside it, has sometimes just swung aside by about 1 Å, with its bonds whole. A small v is a vacancy.", "notes_with_values_in_HSE06_unless_they_name_another_method": ["Some of these results are doubtful; see the notes after them."], "band_gap_eV": {"HSE06": 1.09, "DD-r²SCAN": 1.1, "HISS": 1.35, "r²SCAN": 0.77}, "level_above_valence_band_eV": {"HSE06": 0.11, "DD-r²SCAN": 0.15, "HISS": 0.33, "r²SCAN": -0.02}, "distance_between_the_minima_u½Å": {"HSE06": 4.99, "DD-r²SCAN": 5.39, "HISS": 4.88, "r²SCAN": 5.6}, "longest_move_of_an_atom_Å": {"HSE06": 0.65, "DD-r²SCAN": 0.69, "HISS": 0.63, "r²SCAN": 0.72}, "states": [{"charge": 1, "net_spin_μB": 1, "structure_in_HSE06": "One Ge lies between the sites, with 4 Si at 2.39 to 2.76 Å and 3 Ge at 2.48 to 2.77 Å. Of the host's other atoms, these have drawn apart: Si–Ge from 2.40 to 3.49 Å.", "relaxation_is_a_rough_one_from_an_extended_curve_in": "r²SCAN", "relaxation_energy_eV": {"HSE06": 0.28, "DD-r²SCAN": 0.31, "HISS": 0.33, "r²SCAN": 0.28}, "phonon_energy_meV": {"HSE06": 10, "DD-r²SCAN": 10, "HISS": 10, "r²SCAN": 10}, "Huang_Rhys_factor": {"HSE06": 29.0, "DD-r²SCAN": 31.0, "HISS": 31.0, "r²SCAN": 29.0}}, {"charge": 0, "net_spin_μB": 0, "structure_in_HSE06": "One Si lies between the sites, with 4 Ge at 2.38 to 2.57 Å and 3 Si at 2.90 to 2.92 Å. One Ge lies between the sites, with 3 Ge at 2.43 to 2.62 Å and 4 Si at 2.50 to 2.92 Å. A 4-fold site of Si is empty, 1.46 Å from the Si and 1.49 Å from the Ge. Those two atoms are 2.50 Å apart.", "relaxation_energy_eV": {"HSE06": 0.44, "DD-r²SCAN": 0.41, "HISS": 0.41, "r²SCAN": 0.41}, "phonon_energy_meV": {"HSE06": 16, "DD-r²SCAN": 15, "HISS": 16, "r²SCAN": 15}, "Huang_Rhys_factor": {"HSE06": 27.0, "DD-r²SCAN": 27.0, "HISS": 25.0, "r²SCAN": 27.0}}], "electron_capture": {"reaction": "Ge_i(+1) + e⁻ → Ge_i(0)", "centre": "attractive", "energy_released_eV": {"HSE06": 0.98, "DD-r²SCAN": 0.94, "HISS": 1.02, "r²SCAN": 0.79}, "barrier_rests_on_an_extended_curve_in": "HSE06, DD-r²SCAN, HISS and r²SCAN", "barrier_on_the_curves_eV": {"HSE06": 0.42, "DD-r²SCAN": "0.4 to 0.6, by where the extension begins", "HISS": 0.67, "r²SCAN": "0.2 to 0.4, by where the extension begins"}, "Marcus's_barrier_eV": {"HSE06": 0.27, "DD-r²SCAN": 0.23, "HISS": 0.29, "r²SCAN": 0.14}, "emitted_light_eV": {"HSE06": 0.54, "DD-r²SCAN": 0.53, "HISS": 0.62, "r²SCAN": 0.38}, "its_width_at_0_K_eV": {"HSE06": 0.14, "DD-r²SCAN": 0.12, "HISS": 0.13, "r²SCAN": 0.11}, "doubts_on_the_cross_section": "An attractive centre often captures much faster through its hydrogen-like states.", "direct_multiphonon_cross_section_at_300_K_cm²": {"HSE06": 3.7e-19, "HISS": 5.9e-22}, "its_range_among_the_hybrids_in_decades": 2.8, "in_HSE06": {"coupling_eV_per_u½Å": 0.011, "coupling_taken_at": "Ge_i(0)", "Sommerfeld_factor_at_300_K": 6.7, "coefficient_at_300_K_cm³_per_s": 7.6e-12, "cross_section_cm²": {"150 K": 2.4e-22, "450 K": 1.2e-17}, "its_activation_energy_near_300_K_eV": 0.25}}, "hole_capture": {"reaction": "Ge_i(0) + h⁺ → Ge_i(+1)", "centre": "neutral", "energy_released_eV": {"HSE06": 0.11, "DD-r²SCAN": 0.15, "HISS": 0.33, "r²SCAN": -0.02}, "barrier_on_the_curves_eV": {"HSE06": 0.04, "DD-r²SCAN": 0.03, "HISS": 0.0, "r²SCAN": 0.11}, "Marcus's_barrier_eV": {"HSE06": 0.04, "DD-r²SCAN": 0.03, "HISS": 0.0, "r²SCAN": 0.1}, "absorbed_light_that_frees_the_carrier_eV": {"HSE06": 0.55, "DD-r²SCAN": 0.57, "HISS": 0.73, "r²SCAN": 0.4}, "direct_multiphonon_cross_section_at_300_K_cm²": {"HSE06": 3.5e-15, "DD-r²SCAN": 6.6e-15, "HISS": 3.2e-14, "r²SCAN": 1.7e-16}, "its_range_among_the_hybrids_in_decades": 1.0, "in_HSE06": {"coupling_eV_per_u½Å": 0.011, "coupling_taken_at": "Ge_i(+1)", "Sommerfeld_factor_at_300_K": 1.0, "coefficient_at_300_K_cm³_per_s": 6.1e-08, "cross_section_cm²": {"150 K": 1.5e-15, "450 K": 4.1e-15}, "its_activation_energy_near_300_K_eV": 0.02}}, "agreement_between_methods": {"the_level_lies": {"in the gap's lower half": "HSE06, DD-r²SCAN and HISS", "outside the gap": "r²SCAN"}, "the_lower_barrier_on_the_curves_is": {"the hole's": "HSE06 and HISS"}, "the_electron's_capture_is": {"inverted": "HSE06, DD-r²SCAN, HISS and r²SCAN"}, "the_hole's_capture_is": {"not inverted": "HSE06, DD-r²SCAN, HISS and r²SCAN"}, "range_of_λ_among_the_hybrids_as_percent_of_its_mean": 2}, "atoms_in_HSE06": {"orbital_that_takes_the_carrier": "By Löwdin's projections at x = 0.5 and one k-point, which can make like atoms differ, it has 39% on Si1 (mostly p), 6% on Ge2 (mostly p) and 6% on Ge1 (mostly p), and 9% on the half of the atoms that is furthest from the defect.", "bonds_and_near_distances_that_change_most_Å_from_+1_to_0": ["Si2–Ge1 2.708 → 2.916", "Ge4–Ge1 2.775 → 2.618", "Ge3–Ge1 2.775 → 2.618", "Si4–Ge1 2.763 → 2.896", "Si3–Ge1 2.763 → 2.896", "Si1–Ge1 2.389 → 2.496"], "columns": "atom | place at x = 0, in Å from the defect's middle | move to x = 1, in Å | moments at x = 0 and 1, in μB", "nearest_atoms": ["Ge1 | 0.00 0.00 0.00 | 0.23 0.09 -0.23 | 0.07 0.00", "Si1 | 1.65 0.51 -1.65 | 0.34 -0.43 -0.34 | 0.31 0.00", "Ge2 | -0.42 2.41 0.42 | 0.05 -0.04 -0.05 | 0.10 0.00", "Si2 | -1.79 0.95 1.79 | 0.05 -0.01 -0.05 | 0.04 0.00", "Si3 | 1.10 -1.91 1.67 | -0.02 -0.01 0.02 | 0.01 0.00", "Si4 | -1.67 -1.91 -1.10 | -0.02 -0.01 0.02 | 0.01 0.00", "Ge3 | 2.69 -0.63 0.29 | -0.02 -0.01 0.10 | 0.02 0.00", "Ge4 | -0.29 -0.63 -2.69 | -0.10 -0.01 0.02 | 0.02 0.00", "Ge5 | 2.63 2.40 -2.63 | -0.06 -0.09 0.06 | 0.04 0.00"]}, "curves_in_HSE06": {"columns": "x | Q in u½Å | the cell's energy in eV above its own minimum, of Ge_i(+1) | of Ge_i(0). Brackets mark a point that the curve leaves out, as one charge's electrons are changing their state there or before it, and a dash one that wasn't obtained.", "points": ["-1.85 | -9.25 | 1.970 | –", "-1.39 | -6.94 | 0.945 | –", "-0.93 | -4.62 | 0.356 | (1.260)", "-0.46 | -2.31 | 0.070 | 0.780", "0.00 | 0.00 | 0.000 | 0.441", "0.17 | 0.83 | 0.007 | 0.338", "0.33 | 1.66 | 0.028 | 0.241", "0.50 | 2.49 | 0.064 | 0.151", "0.67 | 3.32 | 0.117 | 0.074", "0.83 | 4.16 | 0.189 | 0.020", "1.00 | 4.99 | 0.278 | 0.000", "1.45 | 7.22 | (0.336) | 0.184", "1.79 | 8.95 | – | 0.616", "2.18 | 10.85 | – | 1.395", "2.60 | 12.94 | – | 2.558"]}, "host_crystal": {"primitive_cell_Å": ["2.7734 -2.7734 0.0000", "-2.7734 0.0000 -2.7734", "2.7734 2.7734 0.0000"], "supercell_matrix": [[3, 6, 3], [3, 0, 3], [3, 0, -3]], "nearest_image_Å": 16.6, "means_over_directions_in_HSE06": {"optical_permittivity": 12.37, "static_permittivity": 12.4}, "masses_of_one_band_and_valley_in_HSE06": {"electron": {"density_of_states": 0.33, "harmonic_mean": 0.26}, "hole": {"density_of_states": 0.46, "harmonic_mean": 0.16}}}, "notes_on_the_results": {"notes_with_values_in_HSE06_unless_they_name_another_method": ["This Ge_i(+1) lies 0.05 eV above the lowest that was found at that charge. The level between the two charges' lowest states is at 0.16 eV from the valence band's edge.", "Ge_i(+1) is never the lowest charge (a negative U), by at least 0.32 eV: +2 and 0 are equal at 0.48 eV from the valence band's edge.", "The search for starts, in HSE06 or r²SCAN, met a state a little under its own lowest Ge_i(0), at this charge or another, in which the host had rearranged further or another defect had formed. That state wasn't taken as a start.", "In HSE06, DD-r²SCAN, HISS and r²SCAN an atom moves by over 0.6 Å, so one straight vibration describes the change only roughly.", "In r²SCAN the level lies outside the gap, so one of the two charges would give up its carrier to a band."]}, "run_times": ["HSE06 relaxation and search for lower electronic states in our DFT code, 3 runs (217 atoms): 28 to 53 s each on one H200.", "HSE06 in our DFT code: both charges' relaxations, the points of both curves, and the searches for lower electronic states (217 atoms): 322 s on one H200.", "HSE06 relaxation of the perfect supercell, and band edges in the primitive cell, in our DFT code (216 atoms): 20 s on one H200.", "HSE06 electron–phonon couplings with the band edges in our DFT code (217 atoms): 270 s on one H200.", "DD-r²SCAN in our DFT code: both charges' relaxations, the points of both curves, and the searches for lower electronic states (217 atoms): 517 s on one H200.", "DD-r²SCAN relaxation of the perfect supercell, and band edges in the primitive cell, in our DFT code (216 atoms): 28 s on one H200.", "HISS in our DFT code: both charges' relaxations, the points of both curves, and the searches for lower electronic states (217 atoms): 413 s on one H200.", "HISS relaxation of the perfect supercell, and band edges in the primitive cell, in our DFT code (216 atoms): 24 s on one H200.", "r²SCAN in our DFT code: both charges' relaxations, the points of both curves, and the searches for lower electronic states (217 atoms): 2,500 s on 32 vCPUs (Intel Xeon).", "r²SCAN relaxation of the perfect supercell, and band edges in the primitive cell, in our DFT code (216 atoms): 45 s on 32 vCPUs (AMD EPYC)."]}